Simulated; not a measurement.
{"material": "amorphous Hf₀.₇In₀.₃O₁.₈₅ on 4H-SiC", "family": "amorphous insulators on GaN and silicon carbide", "design": {"channel": "4H-SiC", "host": "Hf", "guest": "In", "share": 0.3, "nitrogen": 0}, "what": "one periodic stack of amorphous Hf₀.₇In₀.₃O₁.₈₅ and 4H-SiC(0001), with two interfaces", "formula": "Hf24In10C120H24O75Si120", "method": "Quenched from the melt with the learned potential PET-MAD, and partly relaxed in r²SCAN with the channel's inner planes held. The barriers use this stack's line-up, HSE06 edges for the channel, and dielectric-dependent PBE0 edges for the vibrating glass. The channel is two mirrored halves, whose backs are capped with hydrogen and face each other across a gap.", "check_against_measurements": {"summary": "Barriers for holes were compared with 18 photoemission values from three groups, mostly of simple oxides on GaN. A change of insulator within one group's values was 0.63 eV off, against 1.03 eV for predicting no change, but among the metal oxides alone it was hardly better than predicting no change. Barriers for electrons failed the same check (1.6 eV off, no better than no change), and oxynitrides, the interface's own dipole and the other properties are unchecked.", "properties": {"barrier for holes": {"bar": "missed, with an error in a change of 0.63 eV, where 0.5 was allowed and predicting no change gives 1.03", "least_change_taken_as_resolved": "0.65 eV"}}, "failed": {"barrier for electrons": "an error in a change of 1.63 eV, against a bar of 0.50 and 1.60 for predicting no change"}}, "known_limit": "Against 12 measured cases on GaN and SiC, ten of this method's conduction edges were within about 0.8 eV, as often high as low. MgO's was about 3 eV too low, and that of an oxide of Al and Ti 1.5 eV too high. So a change in the barrier for electrons between insulators was no better than predicting none.", "caveats": ["By our own rule, a cell is partly crystallised if its cations' strongest Bragg peak is over half a perfect crystal's. Glassy ones have 0.15 to 0.4 of it, and some lie between.", "The hybrid's gaps of these glasses can miss those of real films by about 2 eV either way. Silica's is 9.9 eV against a measured 8.9 (Afanas'ev and Stesmans, 2000), and MgO's barriers on GaN are 2.3 eV for holes and 0.1 for electrons, against a measured 1.2 and 2.8 (Supardan and colleagues, 2019)."], "against_photoemission": "This very pair wasn't compared. In the check's HfO₂ on 4H-SiC, the insulator's conduction edge over the channel's valence edge is 0.23 eV above one group's measured value, and the barrier for holes is 0.57 eV above one group's measured value. This design may miss by another amount.", "quench_ps": 13.8, "partly_crystallised": false, "strongest_bragg_peak_of_the_cations": 0.343, "barriers_ev": {"electrons": -0.54, "holes": 2.28}, "r2scan_gap_at_one_k_point_ev": 2.097, "largest_force_left_ev_angstrom": 0.086, "structure_from_learned_potential": {"lattice_angstrom": [[9.228, 5.328, 0.0], [-9.228, 5.328, 0.0], [0.0, 0.0, 43.706]], "sites_fractional": [["Si", 0.9976, 0.4986, 0.6281], ["Si", 0.1625, 0.8295, 0.6278], ["Si", 0.998, 0.9967, 0.6273], ["Si", 0.1594, 0.331, 0.626], ["Si", 0.3288, 0.664, 0.6278], ["Si", 0.3281, 0.1655, 0.6265], ["Si", 0.4923, 0.4954, 0.6269], ["Si", 0.6635, 0.8279, 0.6265], ["Si", 0.4947, 0.9976, 0.627], ["Si", 0.6642, 0.3315, 0.628], ["Si", 0.8302, 0.6642, 0.6274], ["Si", 0.8297, 0.1655, 0.6271], ["C", 0.1643, 0.6646, 0.613], ["C", 0.3293, 0.9985, 0.6131], ["C", 0.1626, 0.1646, 0.6124], ["C", 0.3283, 0.4984, 0.6125], ["C", 0.4973, 0.8313, 0.6134], ["C", 0.4972, 0.3312, 0.6132], ["C", 0.6615, 0.6619, 0.6127], ["C", 0.8299, 0.9972, 0.6134], ["C", 0.6621, 0.1639, 0.6129], ["C", 0.8301, 0.4976, 0.6133], ["C", 0.9977, 0.8306, 0.6126], ["C", 0.9943, 0.331, 0.6123], ["Si", 0.1661, 0.6661, 0.5698], ["Si", 0.3326, 0.9998, 0.5696], ["Si", 0.1659, 0.1661, 0.5693], ["Si", 0.3324, 0.5001, 0.5695], ["Si", 0.4996, 0.833, 0.5697], ["Si", 0.4999, 0.3332, 0.5697], ["Si", 0.6657, 0.6657, 0.5695], ["Si", 0.8327, 0.9995, 0.5697], ["Si", 0.6659, 0.1664, 0.5697], ["Si", 0.8328, 0.4995, 0.57], ["Si", 0.9998, 0.8327, 0.5696], ["Si", 0.9988, 0.3331, 0.5695], ["C", 0.1667, 0.5, 0.5551], ["C", 0.3333, 0.8333, 0.5551], ["C", 0.1667, 1.0, 0.5551], ["C", 0.3333, 0.3333, 0.5551], ["C", 0.5, 0.6667, 0.5551], ["C", 0.5, 0.1667, 0.5551], ["C", 0.6667, 0.5, 0.5551], ["C", 0.8333, 0.8333, 0.5551], ["C", 0.6667, 1.0, 0.5551], ["C", 0.8333, 0.3333, 0.5551], ["C", 0.0, 0.6667, 0.5551], ["C", 0.0, 0.1667, 0.5551], ["Si", 0.1667, 0.5, 0.5118], ["Si", 0.3333, 0.8333, 0.5118], ["Si", 0.1667, 1.0, 0.5118], ["Si", 0.3333, 0.3333, 0.5118], ["Si", 0.5, 0.6667, 0.5118], ["Si", 0.5, 0.1667, 0.5118], ["Si", 0.6667, 0.5, 0.5118], ["Si", 0.8333, 0.8333, 0.5118], ["Si", 0.6667, 1.0, 0.5118], ["Si", 0.8333, 0.3333, 0.5118], ["Si", 0.0, 0.6667, 0.5118], ["Si", 0.0, 0.1667, 0.5118], ["C", 0.1667, 0.6667, 0.4974], ["C", 0.3333, 0.0, 0.4974], ["C", 0.1667, 0.1667, 0.4974], ["C", 0.3333, 0.5, 0.4974], ["C", 0.5, 0.8333, 0.4974], ["C", 0.5, 0.3333, 0.4974], ["C", 0.6667, 0.6667, 0.4974], ["C", 0.8333, 0.0, 0.4974], ["C", 0.6667, 0.1667, 0.4974], ["C", 0.8333, 0.5, 0.4974], ["C", 0.0, 0.8333, 0.4974], ["C", 0.0, 0.3333, 0.4974], ["Si", 0.1667, 0.6667, 0.4542], ["Si", 0.3333, 0.0, 0.4542], ["Si", 0.1667, 0.1667, 0.4542], ["Si", 0.3333, 0.5, 0.4542], ["Si", 0.5, 0.8333, 0.4542], ["Si", 0.5, 0.3333, 0.4542], ["Si", 0.6667, 0.6667, 0.4542], ["Si", 0.8333, 0.0, 0.4542], ["Si", 0.6667, 0.1667, 0.4542], ["Si", 0.8333, 0.5, 0.4542], ["Si", 0.0, 0.8333, 0.4542], ["Si", 0.0, 0.3333, 0.4542], ["C", 1.0, 0.5, 0.4399], ["C", 0.1667, 0.8333, 0.4399], ["C", 0.0, 0.0, 0.4399], ["C", 0.1667, 0.3333, 0.4399], ["C", 0.3333, 0.6667, 0.4399], ["C", 0.3333, 0.1667, 0.4399], ["C", 0.5, 0.5, 0.4399], ["C", 0.6667, 0.8333, 0.4399], ["C", 0.5, 1.0, 0.4399], ["C", 0.6667, 0.3333, 0.4399], ["C", 0.8333, 0.6667, 0.4399], ["C", 0.8333, 0.1667, 0.4399], ["Si", 1.0, 0.5, 0.3966], ["Si", 0.1667, 0.8333, 0.3966], ["Si", 0.0, 0.0, 0.3966], ["Si", 0.1667, 0.3333, 0.3966], ["Si", 0.3333, 0.6667, 0.3966], ["Si", 0.3333, 0.1667, 0.3966], ["Si", 0.5, 0.5, 0.3966], ["Si", 0.6667, 0.8333, 0.3966], ["Si", 0.5, 1.0, 0.3966], ["Si", 0.6667, 0.3333, 0.3966], ["Si", 0.8333, 0.6667, 0.3966], ["Si", 0.8333, 0.1667, 0.3966], ["C", 0.1667, 0.6667, 0.3821], ["C", 0.3333, 0.0, 0.3821], ["C", 0.1667, 0.1667, 0.3821], ["C", 0.3333, 0.5, 0.3821], ["C", 0.5, 0.8333, 0.3821], ["C", 0.5, 0.3333, 0.3821], ["C", 0.6667, 0.6667, 0.3821], ["C", 0.8333, 0.0, 0.3821], ["C", 0.6667, 0.1667, 0.3821], ["C", 0.8333, 0.5, 0.3821], ["C", 0.0, 0.8333, 0.3821], ["C", 0.0, 0.3333, 0.3821], ["H", 0.1667, 0.6667, 0.3577], ["H", 0.3333, 0.0, 0.3577], ["H", 0.1667, 0.1667, 0.3577], ["H", 0.3333, 0.5, 0.3577], ["H", 0.5, 0.8333, 0.3577], ["H", 0.5, 0.3333, 0.3577], ["H", 0.6667, 0.6667, 0.3577], ["H", 0.8333, 0.0, 0.3577], ["H", 0.6667, 0.1667, 0.3577], ["H", 0.8333, 0.5, 0.3577], ["H", 0.0, 0.8333, 0.3577], ["H", 0.0, 0.3333, 0.3577], ["Si", 0.0033, 0.5031, 0.9977], ["Si", 0.1737, 0.8419, 0.0014], ["Si", 0.0042, 0.0017, 0.9992], ["Si", 0.1671, 0.3331, 0.001], ["Si", 0.3302, 0.6658, 0.9984], ["Si", 0.3328, 0.1706, 0.0001], ["Si", 0.5024, 0.4998, 0.0003], ["Si", 0.6701, 0.8357, 0.9996], ["Si", 0.5048, 0.0042, 0.0004], ["Si", 0.6674, 0.3341, 0.9995], ["Si", 0.8396, 0.6701, 0.9988], ["Si", 0.8348, 0.1679, 0.9998], ["C", 0.1686, 0.67, 0.0136], ["C", 0.3394, 0.0066, 0.0148], ["C", 0.1667, 0.1668, 0.0151], ["C", 0.3356, 0.5028, 0.0137], ["C", 0.5002, 0.8326, 0.0133], ["C", 0.5009, 0.3348, 0.0147], ["C", 0.6698, 0.6683, 0.0132], ["C", 0.8361, 0.0006, 0.0139], ["C", 0.6694, 0.1692, 0.0146], ["C", 0.8358, 0.5015, 0.013], ["C", 0.0035, 0.836, 0.0146], ["C", 0.0009, 0.3361, 0.0139], ["Si", 0.1669, 0.6669, 0.0572], ["Si", 0.3346, 0.0015, 0.0578], ["Si", 0.1664, 0.1663, 0.0578], ["Si", 0.3339, 0.5009, 0.0574], ["Si", 0.4997, 0.8328, 0.0572], ["Si", 0.5, 0.3335, 0.0577], ["Si", 0.6674, 0.667, 0.0572], ["Si", 0.834, 1.0, 0.0573], ["Si", 0.6671, 0.1673, 0.0576], ["Si", 0.8341, 0.5002, 0.0568], ["Si", 0.0004, 0.8338, 0.0576], ["Si", 0.9997, 0.3339, 0.0572], ["C", 0.1667, 0.5, 0.0719], ["C", 0.3333, 0.8333, 0.0719], ["C", 0.1667, 1.0, 0.0719], ["C", 0.3333, 0.3333, 0.0719], ["C", 0.5, 0.6667, 0.0719], ["C", 0.5, 0.1667, 0.0719], ["C", 0.6667, 0.5, 0.0719], ["C", 0.8333, 0.8333, 0.0719], ["C", 0.6667, 1.0, 0.0719], ["C", 0.8333, 0.3333, 0.0719], ["C", 0.0, 0.6667, 0.0719], ["C", 0.0, 0.1667, 0.0719], ["Si", 0.1667, 0.5, 0.1152], ["Si", 0.3333, 0.8333, 0.1152], ["Si", 0.1667, 1.0, 0.1152], ["Si", 0.3333, 0.3333, 0.1152], ["Si", 0.5, 0.6667, 0.1152], ["Si", 0.5, 0.1667, 0.1152], ["Si", 0.6667, 0.5, 0.1152], ["Si", 0.8333, 0.8333, 0.1152], ["Si", 0.6667, 1.0, 0.1152], ["Si", 0.8333, 0.3333, 0.1152], ["Si", 0.0, 0.6667, 0.1152], ["Si", 0.0, 0.1667, 0.1152], ["C", 0.1667, 0.6667, 0.1296], ["C", 0.3333, 0.0, 0.1296], ["C", 0.1667, 0.1667, 0.1296], ["C", 0.3333, 0.5, 0.1296], ["C", 0.5, 0.8333, 0.1296], ["C", 0.5, 0.3333, 0.1296], ["C", 0.6667, 0.6667, 0.1296], ["C", 0.8333, 0.0, 0.1296], ["C", 0.6667, 0.1667, 0.1296], ["C", 0.8333, 0.5, 0.1296], ["C", 0.0, 0.8333, 0.1296], ["C", 0.0, 0.3333, 0.1296], ["Si", 0.1667, 0.6667, 0.1728], ["Si", 0.3333, 0.0, 0.1728], ["Si", 0.1667, 0.1667, 0.1728], ["Si", 0.3333, 0.5, 0.1728], ["Si", 0.5, 0.8333, 0.1728], ["Si", 0.5, 0.3333, 0.1728], ["Si", 0.6667, 0.6667, 0.1728], ["Si", 0.8333, 0.0, 0.1728], ["Si", 0.6667, 0.1667, 0.1728], ["Si", 0.8333, 0.5, 0.1728], ["Si", 0.0, 0.8333, 0.1728], ["Si", 0.0, 0.3333, 0.1728], ["C", 1.0, 0.5, 0.1871], ["C", 0.1667, 0.8333, 0.1871], ["C", 0.0, 0.0, 0.1871], ["C", 0.1667, 0.3333, 0.1871], ["C", 0.3333, 0.6667, 0.1871], ["C", 0.3333, 0.1667, 0.1871], ["C", 0.5, 0.5, 0.1871], ["C", 0.6667, 0.8333, 0.1871], ["C", 0.5, 1.0, 0.1871], ["C", 0.6667, 0.3333, 0.1871], ["C", 0.8333, 0.6667, 0.1871], ["C", 0.8333, 0.1667, 0.1871], ["Si", 1.0, 0.5, 0.2304], ["Si", 0.1667, 0.8333, 0.2304], ["Si", 0.0, 0.0, 0.2304], ["Si", 0.1667, 0.3333, 0.2304], ["Si", 0.3333, 0.6667, 0.2304], ["Si", 0.3333, 0.1667, 0.2304], ["Si", 0.5, 0.5, 0.2304], ["Si", 0.6667, 0.8333, 0.2304], ["Si", 0.5, 1.0, 0.2304], ["Si", 0.6667, 0.3333, 0.2304], ["Si", 0.8333, 0.6667, 0.2304], ["Si", 0.8333, 0.1667, 0.2304], ["C", 0.1667, 0.6667, 0.2449], ["C", 0.3333, 0.0, 0.2449], ["C", 0.1667, 0.1667, 0.2449], ["C", 0.3333, 0.5, 0.2449], ["C", 0.5, 0.8333, 0.2449], ["C", 0.5, 0.3333, 0.2449], ["C", 0.6667, 0.6667, 0.2449], ["C", 0.8333, 0.0, 0.2449], ["C", 0.6667, 0.1667, 0.2449], ["C", 0.8333, 0.5, 0.2449], ["C", 0.0, 0.8333, 0.2449], ["C", 0.0, 0.3333, 0.2449], ["H", 0.1667, 0.6667, 0.2693], ["H", 0.3333, 0.0, 0.2693], ["H", 0.1667, 0.1667, 0.2693], ["H", 0.3333, 0.5, 0.2693], ["H", 0.5, 0.8333, 0.2693], ["H", 0.5, 0.3333, 0.2693], ["H", 0.6667, 0.6667, 0.2693], ["H", 0.8333, 0.0, 0.2693], ["H", 0.6667, 0.1667, 0.2693], ["H", 0.8333, 0.5, 0.2693], ["H", 0.0, 0.8333, 0.2693], ["H", 0.0, 0.3333, 0.2693], ["Hf", 0.4917, 0.643, 0.6953], ["O", 0.2047, 0.9054, 0.7966], ["O", 0.5087, 0.002, 0.9628], ["O", 0.459, 0.6241, 0.772], ["O", 0.4873, 0.8501, 0.9159], ["O", 0.7691, 0.2906, 0.7865], ["O", 0.8278, 0.675, 0.6642], ["In", 0.9124, 0.2859, 0.8859], ["In", 0.6641, 0.9934, 0.6915], ["Hf", 0.9897, 0.8113, 0.8062], ["Hf", 0.4628, 0.4432, 0.865], ["O", 0.5004, 0.6353, 0.8367], ["O", 0.9657, 0.6872, 0.8412], ["O", 0.7825, 0.7544, 0.7878], ["O", 0.9423, 0.62, 0.7807], ["O", 0.4284, 0.9587, 0.867], ["O", 0.9959, 0.9889, 0.6644], ["O", 0.7013, 0.1566, 0.9013], ["O", 0.2578, 0.363, 0.8442], ["Hf", 0.6155, 0.7784, 0.7995], ["O", 0.1684, 0.3275, 0.9644], ["O", 0.5148, 0.6132, 0.8935], ["O", 0.6622, 0.8168, 0.6654], ["O", 0.6579, 0.6504, 0.7195], ["Hf", 0.9624, 0.4359, 0.7666], ["O", 0.3568, 0.7597, 0.8267], ["O", 0.0206, 0.5149, 0.9607], ["Hf", 0.0143, 0.8292, 0.9337], ["O", 0.4864, 0.9928, 0.6653], ["O", 0.191, 0.8678, 0.964], ["O", 0.279, 0.6325, 0.8816], ["O", 0.0127, 0.9707, 0.838], ["O", 0.1463, 0.5287, 0.7931], ["O", 0.1708, 0.8263, 0.6649], ["O", 0.985, 0.2412, 0.7913], ["O", 0.046, 0.0196, 0.7785], ["O", 0.9232, 0.1025, 0.9118], ["O", 0.4498, 0.2441, 0.844], ["In", 0.4872, 0.1709, 0.6934], ["Hf", 0.259, 0.284, 0.6944], ["O", 0.4329, 0.1239, 0.9126], ["O", 0.6558, 0.5074, 0.8396], ["In", 0.5931, 0.0889, 0.7591], ["O", 0.9626, 0.299, 0.7334], ["Hf", 0.2808, 0.7988, 0.6984], ["O", 0.6131, 0.3967, 0.8943], ["O", 0.1089, 0.3702, 0.9088], ["O", 0.9303, 0.1595, 0.8511], ["O", 0.3374, 0.9871, 0.7227], ["Hf", 0.9148, 0.9544, 0.8789], ["Hf", 0.7124, 0.0117, 0.9299], ["O", 0.6646, 0.9219, 0.8337], ["In", 0.1243, 0.1836, 0.817], ["Hf", 0.6199, 0.3326, 0.8122], ["O", 0.859, 0.6883, 0.9617], ["Hf", 0.4993, 0.7875, 0.8693], ["O", 0.0177, 0.0014, 0.9614], ["O", 0.3276, 0.1812, 0.9625], ["O", 0.7466, 0.0099, 0.7772], ["O", 0.6638, 0.3238, 0.6658], ["Hf", 0.4353, 0.4299, 0.7569], ["O", 0.3192, 0.6575, 0.9595], ["O", 0.8222, 0.1525, 0.9631], ["Hf", 0.5614, 0.1797, 0.8739], ["O", 0.6503, 0.3298, 0.9625], ["In", 0.2527, 0.0729, 0.7576], ["O", 0.818, 0.975, 0.7178], ["O", 0.154, 0.3247, 0.6631], ["O", 0.1281, 0.1447, 0.7246], ["O", 0.1708, 0.6558, 0.7308], ["O", 0.8733, 0.7496, 0.896], ["O", 0.3362, 0.4746, 0.7191], ["O", 0.9518, 0.4978, 0.8953], ["Hf", 0.3879, 0.954, 0.8192], ["O", 0.0026, 0.5001, 0.6649], ["O", 0.4777, 0.8135, 0.7143], ["O", 0.8231, 0.1663, 0.6648], ["O", 0.7692, 0.3455, 0.8504], ["O", 0.3373, 0.321, 0.9065], ["In", 0.3067, 0.6938, 0.7665], ["O", 0.6681, 0.8374, 0.9612], ["Hf", 0.1404, 0.2083, 0.9281], ["In", 0.8585, 0.351, 0.6943], ["O", 0.4591, 0.1466, 0.783], ["O", 0.3393, 0.6734, 0.6658], ["O", 0.2907, 0.2797, 0.782], ["O", 0.4719, 0.8924, 0.7809], ["O", 0.9545, 0.7941, 0.7277], ["Hf", 0.9511, 0.111, 0.7506], ["O", 0.5969, 0.1239, 0.8268], ["O", 0.4264, 0.2885, 0.723], ["O", 0.7076, 0.8895, 0.8905], ["O", 0.157, 0.7704, 0.9137], ["O", 0.6604, 0.1627, 0.7163], ["Hf", 0.3567, 0.927, 0.9291], ["O", 0.4724, 0.4905, 0.6644], ["O", 0.3263, 0.1747, 0.6646], ["O", 0.619, 0.4561, 0.7749], ["Hf", 0.4974, 0.3216, 0.9347], ["In", 0.4975, 0.6609, 0.9372], ["Hf", 0.8647, 0.8335, 0.6936], ["O", 0.505, 0.4949, 0.9618], ["Hf", 0.8022, 0.6175, 0.7491], ["O", 0.0949, 0.0102, 0.9054], ["In", 0.2348, 0.5427, 0.837], ["Hf", 0.825, 0.5568, 0.8707], ["O", 0.8427, 0.4689, 0.7314], ["Hf", 0.1332, 0.5646, 0.9211], ["Hf", 0.7913, 0.1333, 0.8168]]}, "structure_after_r2scan": {"lattice_angstrom": [[9.228, 5.328, 0.0], [-9.228, 5.328, 0.0], [0.0, 0.0, 43.706]], "sites_fractional": [["Si", 0.9988, 0.4987, 0.6282], ["Si", 0.1632, 0.8294, 0.6275], ["Si", 0.999, 0.9967, 0.6271], ["Si", 0.1606, 0.3307, 0.6261], ["Si", 0.3298, 0.6637, 0.6276], ["Si", 0.329, 0.1651, 0.6263], ["Si", 0.4932, 0.4947, 0.6267], ["Si", 0.6647, 0.8278, 0.6264], ["Si", 0.4956, 0.9969, 0.6269], ["Si", 0.6651, 0.331, 0.6281], ["Si", 0.8311, 0.6641, 0.6273], ["Si", 0.8306, 0.1649, 0.6272], ["C", 0.1652, 0.6646, 0.613], ["C", 0.3302, 0.9983, 0.6132], ["C", 0.1634, 0.1645, 0.6124], ["C", 0.3291, 0.498, 0.6125], ["C", 0.4984, 0.831, 0.6134], ["C", 0.4981, 0.3309, 0.6132], ["C", 0.6624, 0.6616, 0.6128], ["C", 0.8308, 0.9971, 0.6134], ["C", 0.663, 0.1636, 0.6131], ["C", 0.831, 0.4975, 0.6135], ["C", 0.9983, 0.8305, 0.6126], ["C", 0.9954, 0.331, 0.6126], ["Si", 0.1662, 0.6659, 0.5698], ["Si", 0.3327, 0.9997, 0.5696], ["Si", 0.166, 0.166, 0.5693], ["Si", 0.3324, 0.4999, 0.5694], ["Si", 0.4998, 0.8329, 0.5696], ["Si", 0.5001, 0.3331, 0.5696], ["Si", 0.6658, 0.6656, 0.5695], ["Si", 0.8329, 0.9995, 0.5697], ["Si", 0.666, 0.1663, 0.5697], ["Si", 0.833, 0.4995, 0.57], ["Si", 0.9999, 0.8327, 0.5696], ["Si", 0.9989, 0.333, 0.5695], ["C", 0.1667, 0.5, 0.5551], ["C", 0.3333, 0.8333, 0.5551], ["C", 0.1667, 1.0, 0.5551], ["C", 0.3333, 0.3333, 0.5551], ["C", 0.5, 0.6667, 0.5551], ["C", 0.5, 0.1667, 0.5551], ["C", 0.6667, 0.5, 0.5551], ["C", 0.8333, 0.8333, 0.5551], ["C", 0.6667, 1.0, 0.5551], ["C", 0.8333, 0.3333, 0.5551], ["C", 0.0, 0.6667, 0.5551], ["C", 0.0, 0.1667, 0.5551], ["Si", 0.1667, 0.5, 0.5118], ["Si", 0.3333, 0.8333, 0.5118], ["Si", 0.1667, 1.0, 0.5118], ["Si", 0.3333, 0.3333, 0.5118], ["Si", 0.5, 0.6667, 0.5118], ["Si", 0.5, 0.1667, 0.5118], ["Si", 0.6667, 0.5, 0.5118], ["Si", 0.8333, 0.8333, 0.5118], ["Si", 0.6667, 1.0, 0.5118], ["Si", 0.8333, 0.3333, 0.5118], ["Si", 0.0, 0.6667, 0.5118], ["Si", 0.0, 0.1667, 0.5118], ["C", 0.1667, 0.6667, 0.4974], ["C", 0.3333, 0.0, 0.4974], ["C", 0.1667, 0.1667, 0.4974], ["C", 0.3333, 0.5, 0.4974], ["C", 0.5, 0.8333, 0.4974], ["C", 0.5, 0.3333, 0.4974], ["C", 0.6667, 0.6667, 0.4974], ["C", 0.8333, 0.0, 0.4974], ["C", 0.6667, 0.1667, 0.4974], ["C", 0.8333, 0.5, 0.4974], ["C", 0.0, 0.8333, 0.4974], ["C", 0.0, 0.3333, 0.4974], ["Si", 0.1667, 0.6667, 0.4542], ["Si", 0.3333, 0.0, 0.4542], ["Si", 0.1667, 0.1667, 0.4542], ["Si", 0.3333, 0.5, 0.4542], ["Si", 0.5, 0.8333, 0.4542], ["Si", 0.5, 0.3333, 0.4542], ["Si", 0.6667, 0.6667, 0.4542], ["Si", 0.8333, 0.0, 0.4542], ["Si", 0.6667, 0.1667, 0.4542], ["Si", 0.8333, 0.5, 0.4542], ["Si", 0.0, 0.8333, 0.4542], ["Si", 0.0, 0.3333, 0.4542], ["C", 1.0, 0.5, 0.4399], ["C", 0.1667, 0.8333, 0.4399], ["C", 0.0, 0.0, 0.4399], ["C", 0.1667, 0.3333, 0.4399], ["C", 0.3333, 0.6667, 0.4399], ["C", 0.3333, 0.1667, 0.4399], ["C", 0.5, 0.5, 0.4399], ["C", 0.6667, 0.8333, 0.4399], ["C", 0.5, 1.0, 0.4399], ["C", 0.6667, 0.3333, 0.4399], ["C", 0.8333, 0.6667, 0.4399], ["C", 0.8333, 0.1667, 0.4399], ["Si", 1.0, 0.5, 0.3966], ["Si", 0.1667, 0.8333, 0.3966], ["Si", 0.0, 0.0, 0.3966], ["Si", 0.1667, 0.3333, 0.3966], ["Si", 0.3333, 0.6667, 0.3966], ["Si", 0.3333, 0.1667, 0.3966], ["Si", 0.5, 0.5, 0.3966], ["Si", 0.6667, 0.8333, 0.3966], ["Si", 0.5, 1.0, 0.3966], ["Si", 0.6667, 0.3333, 0.3966], ["Si", 0.8333, 0.6667, 0.3966], ["Si", 0.8333, 0.1667, 0.3966], ["C", 0.1667, 0.6667, 0.3821], ["C", 0.3333, 0.0, 0.3821], ["C", 0.1667, 0.1667, 0.3821], ["C", 0.3333, 0.5, 0.3821], ["C", 0.5, 0.8333, 0.3821], ["C", 0.5, 0.3333, 0.3821], ["C", 0.6667, 0.6667, 0.3821], ["C", 0.8333, 0.0, 0.3821], ["C", 0.6667, 0.1667, 0.3821], ["C", 0.8333, 0.5, 0.3821], ["C", 0.0, 0.8333, 0.3821], ["C", 0.0, 0.3333, 0.3821], ["H", 0.1667, 0.6667, 0.3577], ["H", 0.3333, 0.0, 0.3577], ["H", 0.1667, 0.1667, 0.3577], ["H", 0.3333, 0.5, 0.3577], ["H", 0.5, 0.8333, 0.3577], ["H", 0.5, 0.3333, 0.3577], ["H", 0.6667, 0.6667, 0.3577], ["H", 0.8333, 0.0, 0.3577], ["H", 0.6667, 0.1667, 0.3577], ["H", 0.8333, 0.5, 0.3577], ["H", 0.0, 0.8333, 0.3577], ["H", 0.0, 0.3333, 0.3577], ["Si", 0.0039, 0.503, 0.9979], ["Si", 0.1739, 0.8416, 0.0014], ["Si", 0.0045, 0.0017, 0.9995], ["Si", 0.1674, 0.333, 0.0011], ["Si", 0.3308, 0.6658, 0.9988], ["Si", 0.3332, 0.1706, 0.0001], ["Si", 0.5028, 0.4999, 0.0005], ["Si", 0.6702, 0.8359, 0.0], ["Si", 0.5048, 0.0038, 0.0006], ["Si", 0.6681, 0.3342, 0.9996], ["Si", 0.8397, 0.6703, 0.9989], ["Si", 0.8352, 0.1681, 0.0], ["C", 0.1689, 0.6701, 0.0136], ["C", 0.3394, 0.0064, 0.0147], ["C", 0.1673, 0.167, 0.0151], ["C", 0.336, 0.5025, 0.0138], ["C", 0.5005, 0.8328, 0.0134], ["C", 0.5015, 0.3347, 0.0146], ["C", 0.6702, 0.6685, 0.0133], ["C", 0.8365, 0.0009, 0.0139], ["C", 0.6697, 0.1692, 0.0146], ["C", 0.8363, 0.5017, 0.0129], ["C", 0.0039, 0.8359, 0.0146], ["C", 0.0014, 0.3361, 0.0139], ["Si", 0.1669, 0.6669, 0.0572], ["Si", 0.3346, 0.0016, 0.0577], ["Si", 0.1665, 0.1661, 0.0578], ["Si", 0.3339, 0.5007, 0.0574], ["Si", 0.4996, 0.8327, 0.0572], ["Si", 0.5, 0.3333, 0.0576], ["Si", 0.6674, 0.6669, 0.0572], ["Si", 0.8341, 1.0, 0.0573], ["Si", 0.6671, 0.1673, 0.0575], ["Si", 0.8341, 0.5002, 0.0568], ["Si", 0.0005, 0.8337, 0.0576], ["Si", 0.9997, 0.3338, 0.0572], ["C", 0.1667, 0.5, 0.0719], ["C", 0.3333, 0.8333, 0.0719], ["C", 0.1667, 1.0, 0.0719], ["C", 0.3333, 0.3333, 0.0719], ["C", 0.5, 0.6667, 0.0719], ["C", 0.5, 0.1667, 0.0719], ["C", 0.6667, 0.5, 0.0719], ["C", 0.8333, 0.8333, 0.0719], ["C", 0.6667, 1.0, 0.0719], ["C", 0.8333, 0.3333, 0.0719], ["C", 0.0, 0.6667, 0.0719], ["C", 0.0, 0.1667, 0.0719], ["Si", 0.1667, 0.5, 0.1152], ["Si", 0.3333, 0.8333, 0.1152], ["Si", 0.1667, 1.0, 0.1152], ["Si", 0.3333, 0.3333, 0.1152], ["Si", 0.5, 0.6667, 0.1152], ["Si", 0.5, 0.1667, 0.1152], ["Si", 0.6667, 0.5, 0.1152], ["Si", 0.8333, 0.8333, 0.1152], ["Si", 0.6667, 1.0, 0.1152], ["Si", 0.8333, 0.3333, 0.1152], ["Si", 0.0, 0.6667, 0.1152], ["Si", 0.0, 0.1667, 0.1152], ["C", 0.1667, 0.6667, 0.1296], ["C", 0.3333, 0.0, 0.1296], ["C", 0.1667, 0.1667, 0.1296], ["C", 0.3333, 0.5, 0.1296], ["C", 0.5, 0.8333, 0.1296], ["C", 0.5, 0.3333, 0.1296], ["C", 0.6667, 0.6667, 0.1296], ["C", 0.8333, 0.0, 0.1296], ["C", 0.6667, 0.1667, 0.1296], ["C", 0.8333, 0.5, 0.1296], ["C", 0.0, 0.8333, 0.1296], ["C", 0.0, 0.3333, 0.1296], ["Si", 0.1667, 0.6667, 0.1728], ["Si", 0.3333, 0.0, 0.1728], ["Si", 0.1667, 0.1667, 0.1728], ["Si", 0.3333, 0.5, 0.1728], ["Si", 0.5, 0.8333, 0.1728], ["Si", 0.5, 0.3333, 0.1728], ["Si", 0.6667, 0.6667, 0.1728], ["Si", 0.8333, 0.0, 0.1728], ["Si", 0.6667, 0.1667, 0.1728], ["Si", 0.8333, 0.5, 0.1728], ["Si", 0.0, 0.8333, 0.1728], ["Si", 0.0, 0.3333, 0.1728], ["C", 1.0, 0.5, 0.1871], ["C", 0.1667, 0.8333, 0.1871], ["C", 0.0, 0.0, 0.1871], ["C", 0.1667, 0.3333, 0.1871], ["C", 0.3333, 0.6667, 0.1871], ["C", 0.3333, 0.1667, 0.1871], ["C", 0.5, 0.5, 0.1871], ["C", 0.6667, 0.8333, 0.1871], ["C", 0.5, 1.0, 0.1871], ["C", 0.6667, 0.3333, 0.1871], ["C", 0.8333, 0.6667, 0.1871], ["C", 0.8333, 0.1667, 0.1871], ["Si", 1.0, 0.5, 0.2304], ["Si", 0.1667, 0.8333, 0.2304], ["Si", 0.0, 0.0, 0.2304], ["Si", 0.1667, 0.3333, 0.2304], ["Si", 0.3333, 0.6667, 0.2304], ["Si", 0.3333, 0.1667, 0.2304], ["Si", 0.5, 0.5, 0.2304], ["Si", 0.6667, 0.8333, 0.2304], ["Si", 0.5, 1.0, 0.2304], ["Si", 0.6667, 0.3333, 0.2304], ["Si", 0.8333, 0.6667, 0.2304], ["Si", 0.8333, 0.1667, 0.2304], ["C", 0.1667, 0.6667, 0.2449], ["C", 0.3333, 0.0, 0.2449], ["C", 0.1667, 0.1667, 0.2449], ["C", 0.3333, 0.5, 0.2449], ["C", 0.5, 0.8333, 0.2449], ["C", 0.5, 0.3333, 0.2449], ["C", 0.6667, 0.6667, 0.2449], ["C", 0.8333, 0.0, 0.2449], ["C", 0.6667, 0.1667, 0.2449], ["C", 0.8333, 0.5, 0.2449], ["C", 0.0, 0.8333, 0.2449], ["C", 0.0, 0.3333, 0.2449], ["H", 0.1667, 0.6667, 0.2693], ["H", 0.3333, 0.0, 0.2693], ["H", 0.1667, 0.1667, 0.2693], ["H", 0.3333, 0.5, 0.2693], ["H", 0.5, 0.8333, 0.2693], ["H", 0.5, 0.3333, 0.2693], ["H", 0.6667, 0.6667, 0.2693], ["H", 0.8333, 0.0, 0.2693], ["H", 0.6667, 0.1667, 0.2693], ["H", 0.8333, 0.5, 0.2693], ["H", 0.0, 0.8333, 0.2693], ["H", 0.0, 0.3333, 0.2693], ["Hf", 0.4948, 0.6407, 0.6949], ["O", 0.2113, 0.9055, 0.7973], ["O", 0.5083, 0.0018, 0.9628], ["O", 0.4672, 0.6217, 0.7724], ["O", 0.4879, 0.85, 0.916], ["O", 0.7836, 0.2978, 0.7869], ["O", 0.8292, 0.6752, 0.6642], ["In", 0.916, 0.2878, 0.8866], ["In", 0.6644, 0.9911, 0.6916], ["Hf", 0.9951, 0.8117, 0.8061], ["Hf", 0.4683, 0.4446, 0.8651], ["O", 0.5083, 0.6356, 0.8371], ["O", 0.9705, 0.6884, 0.8413], ["O", 0.7874, 0.7546, 0.7882], ["O", 0.9485, 0.6228, 0.7802], ["O", 0.4344, 0.9614, 0.8666], ["O", 0.9978, 0.9901, 0.6644], ["O", 0.7045, 0.1573, 0.9016], ["O", 0.2663, 0.3646, 0.8436], ["Hf", 0.62, 0.779, 0.8001], ["O", 0.1699, 0.3274, 0.9645], ["O", 0.5183, 0.613, 0.8939], ["O", 0.6638, 0.8166, 0.6656], ["O", 0.6611, 0.6492, 0.7193], ["Hf", 0.9752, 0.4461, 0.7654], ["O", 0.3733, 0.7643, 0.8273], ["O", 0.0222, 0.5147, 0.9607], ["Hf", 0.0152, 0.8291, 0.9341], ["O", 0.4872, 0.9896, 0.6655], ["O", 0.1916, 0.8682, 0.9639], ["O", 0.2818, 0.6323, 0.8809], ["O", 0.0157, 0.9709, 0.838], ["O", 0.1597, 0.5365, 0.7917], ["O", 0.1702, 0.8256, 0.6648], ["O", 0.996, 0.2404, 0.7918], ["O", 0.0528, 0.0177, 0.778], ["O", 0.9265, 0.1031, 0.9124], ["O", 0.4578, 0.2457, 0.8436], ["In", 0.4871, 0.1657, 0.6931], ["Hf", 0.2618, 0.2838, 0.6939], ["O", 0.438, 0.1252, 0.9126], ["O", 0.663, 0.5094, 0.8396], ["In", 0.6095, 0.095, 0.7603], ["O", 0.9635, 0.2971, 0.7336], ["Hf", 0.2756, 0.7908, 0.6977], ["O", 0.617, 0.3988, 0.8944], ["O", 0.1132, 0.3713, 0.909], ["O", 0.937, 0.1625, 0.8522], ["O", 0.3335, 0.9793, 0.722], ["Hf", 0.918, 0.9566, 0.8791], ["Hf", 0.7149, 0.0126, 0.9305], ["O", 0.6779, 0.9235, 0.8343], ["In", 0.1341, 0.183, 0.8168], ["Hf", 0.6295, 0.335, 0.8122], ["O", 0.8593, 0.6884, 0.9618], ["Hf", 0.5036, 0.7883, 0.8697], ["O", 0.0181, 0.0003, 0.9617], ["O", 0.3284, 0.1816, 0.9622], ["O", 0.756, 0.0123, 0.7776], ["O", 0.6645, 0.3228, 0.666], ["Hf", 0.4416, 0.4274, 0.7565], ["O", 0.3209, 0.6581, 0.9597], ["O", 0.8243, 0.1537, 0.9632], ["Hf", 0.566, 0.1809, 0.874], ["O", 0.6521, 0.3297, 0.9626], ["In", 0.2597, 0.0707, 0.7573], ["O", 0.8195, 0.9742, 0.7181], ["O", 0.1564, 0.3253, 0.6633], ["O", 0.1322, 0.1457, 0.7245], ["O", 0.1676, 0.646, 0.7307], ["O", 0.8759, 0.7503, 0.8959], ["O", 0.3414, 0.4739, 0.7193], ["O", 0.9532, 0.4986, 0.896], ["Hf", 0.397, 0.9555, 0.8188], ["O", 0.0056, 0.5017, 0.6651], ["O", 0.4735, 0.8064, 0.715], ["O", 0.8242, 0.1644, 0.665], ["O", 0.7742, 0.3474, 0.8508], ["O", 0.3413, 0.3224, 0.9066], ["In", 0.3223, 0.6965, 0.7634], ["O", 0.6681, 0.8382, 0.9615], ["Hf", 0.1448, 0.2087, 0.9285], ["In", 0.8593, 0.3495, 0.6939], ["O", 0.467, 0.1447, 0.7829], ["O", 0.3405, 0.672, 0.6657], ["O", 0.2999, 0.2775, 0.782], ["O", 0.4814, 0.893, 0.7806], ["O", 0.9586, 0.7955, 0.7274], ["Hf", 0.957, 0.1115, 0.7505], ["O", 0.6069, 0.1249, 0.8264], ["O", 0.4289, 0.2847, 0.7229], ["O", 0.7111, 0.8887, 0.8916], ["O", 0.1589, 0.7694, 0.9138], ["O", 0.6606, 0.1597, 0.7165], ["Hf", 0.3582, 0.9274, 0.9291], ["O", 0.4739, 0.4887, 0.6644], ["O", 0.3272, 0.1731, 0.6645], ["O", 0.6255, 0.4548, 0.7744], ["Hf", 0.501, 0.3222, 0.935], ["In", 0.4995, 0.6607, 0.9376], ["Hf", 0.868, 0.8342, 0.6931], ["O", 0.5061, 0.4946, 0.962], ["Hf", 0.8065, 0.619, 0.7487], ["O", 0.0975, 0.0103, 0.9057], ["In", 0.2441, 0.5453, 0.8358], ["Hf", 0.8296, 0.5599, 0.8713], ["O", 0.8473, 0.4706, 0.731], ["Hf", 0.1363, 0.565, 0.9215], ["Hf", 0.8019, 0.1354, 0.8174]]}, "definitions": "The barrier for holes is the channel's valence edge less the insulator's, and that for electrons is the insulator's conduction edge less the channel's. By our own rule, the glass's valence edge passes over one filled level for every 20 anions, which in oxides usually puts it 0.2 to 0.7 eV under the highest, and with nitrogen can put it further. Its conduction edge passes over up to as many empty levels that are spread over fewer than ten atoms.", "run_times": ["r²SCAN and HSE06 on the channel's crystal (8 atoms): 8 s on 16 vCPUs (Intel Xeon).", "melt, quench and vibrations of the glass with PET-MAD, 6 runs (114 atoms): 968 to 2,428 s each on 4 vCPUs (AMD EPYC, Intel Xeon).", "r²SCAN relaxation of the glass in the DFT code, 6 runs (114 atoms): 215 to 693 s each on 16 vCPUs (AMD EPYC, Intel Xeon).", "levels of the glass in the DFT code, once with HSE06 and twice with dielectric-dependent PBE0, 6 runs (114 atoms): 600 to 2,078 s each on 16 vCPUs (AMD EPYC, Intel Xeon).", "melt and quench of the insulator on the channel with PET-MAD, 10 runs (277 atoms): 1,181 to 1,720 s each on 16 vCPUs (AMD EPYC).", "r²SCAN relaxation of the stack in the DFT code, 10 runs (373 atoms): 213 to 654 s each on 16 vCPUs (AMD EPYC, Intel Xeon)."]}